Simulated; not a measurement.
{"formula": "CaGeSe2", "space_group": "Pm", "property": "Raman spectrum", "method": {"name": "harmonic modes at Γ, from force constants by displacements in r²SCAN+rVV10, and Born charges and Raman tensors by perturbation theory in r²SCAN, with Placzek's formula for a powder's areas at 532 nm and 300 K, off resonance", "program": "The DFT code, with our own scripts for the modes, their symmetries and their areas", "known_error": "In our tests on 40 insulators, half of 110 measured Raman lines were met within 1.4%, and nine in ten within 7%; the line of largest area was the one that is measured strongest in 8 of 10 crystals (whose spectra we took from memory), and no efficiency was set against a measured one."}, "notes": ["Strongest means of largest area. Widths aren't calculated, and a narrow line may stand taller.", "Only a few kinds of bond are examined in naming a mode's motion, so it may also stretch others.", "Stability away from Γ wasn't calculated."], "caution": "Some of these results are doubtful; see the notes after them.", "values": {"lines_allowed_by_symmetry": 9, "strongest_line_cm-1": 79, "strongest_line_percent_of_area": 54, "strongest_line_efficiency_1e-9_per_cm_per_sr": 94000, "total_efficiency_1e-9_per_cm_per_sr": 170000, "lines": [{"frequency_cm-1": 69, "symmetry": "A′", "area_percent_of_strongest": 1, "kinetic_energy_and_motion": "Se 65%, Ca 20%, Ge 15%"}, {"frequency_cm-1": 71, "symmetry": "A″", "area_percent_of_strongest": 1, "kinetic_energy_and_motion": "Se 66%, Ca 20%"}, {"frequency_cm-1": 79, "symmetry": "A″", "area_percent_of_strongest": 100, "kinetic_energy_and_motion": "Ge 59%, Se 40%; stretches Ge–Se"}, {"frequency_cm-1": 106, "symmetry": "A′", "area_percent_of_strongest": 18, "kinetic_energy_and_motion": "Se 64%, Ca 24%"}, {"frequency_cm-1": 152, "symmetry": "A′", "area_percent_of_strongest": 38, "kinetic_energy_and_motion": "Ge 60%, Se 39%; stretches Ge–Se"}, {"frequency_cm-1": 166, "symmetry": "A′", "area_percent_of_strongest": 26, "kinetic_energy_and_motion": "Ge 57%, Se 41%; stretches Ge–Se"}, {"frequency_cm-1": 203, "symmetry": "A″", "area_percent_of_strongest": "<1", "kinetic_energy_and_motion": "Ca 64%, Se 36%"}, {"frequency_cm-1": 205, "symmetry": "A′", "area_percent_of_strongest": "<1", "kinetic_energy_and_motion": "Ca 63%, Se 37%"}, {"frequency_cm-1": 208, "symmetry": "A′", "area_percent_of_strongest": "<1", "kinetic_energy_and_motion": "Ca 60%, Se 38%"}], "optical_modes_by_where_symmetry_allows_them": {"Raman and infrared": "6A′ + 3A″"}, "mean_electronic_permittivity": 10.77}, "structure": {"cell": {"a": 4.203, "b": 4.056, "c": 5.879, "beta": 91.19}, "sites": [["Ca", "1a", 0, 0, 0], ["Ge", "1b", 0.4433, 0.5, 0.5369], ["Se", "1a", 0.0406, 0, 0.5036], ["Se", "1b", 0.4957, 0.5, 0.9758]], "relaxed_in": "r²SCAN+rVV10", "starting_structure": "a calculated one from the Alexandria database"}, "ground_state": {"method": "r²SCAN+rVV10", "program": "dft", "energy_above_hull_meV_per_atom": 37, "magnetic_order": "none"}, "notes_on_the_results": {"notes": ["In the vibration at 79 cm⁻¹, with the largest move of an atom taken as 0.1 Å, the first-order changes of length include −0.14 to +0.14 Å for Ge–Se (2.59 to 2.65 Å long, and changing most at 2.65).", "For the three strongest lines, the sites with at least 15% of the kinetic energy are: Ge (59%) and Se1 (40%) in the A″ line at 79 cm⁻¹; Ge (60%), Se1 (21%) and Se2 (17%) in the A′ line at 152 cm⁻¹; Ge (57%), Se1 (21%) and Se2 (20%) in the A′ line at 166 cm⁻¹. An element's sites are numbered in the structure's order.", "With a least direct gap of only 0.95 eV in r²SCAN+rVV10, the Raman strengths are rough, and in our test a gap of 1.2 eV gave ZnO the wrong strongest line. They grow fast as a gap narrows, so any error in the gap shows in them, and a laser of 2.33 eV that is near the real gap, or above it, gives other strengths, by resonance.", "Polar modes are given at their transverse frequencies, with only the Raman area that is scattered within about 15 cm⁻¹ of those. Their longitudinal and oblique waves scatter at other frequencies, up to 239 cm⁻¹, and are left out of the lines, the total and the shares.", "The remaining notes are on the crystal's structure and ground state.", "At its size, the gap in r²SCAN+rVV10 is typically 20 to 40% too narrow, by our tests, and can be under half the real one."]}, "run_times": {"this_property": ["r²SCAN+rVV10 finite-difference Γ-point phonons with their ground state (4 atoms, 216 k-points): 3.4 min on 4 vCPUs (Intel Xeon Platinum 8175M).", "r²SCAN DFPT permittivity and Born charges with their ground state (4 atoms, 216 k-points, 1,458-point k-mesh for the density and further k-points of its own for the field's response): 4.1 min on 4 vCPUs (Intel Xeon 6975P-C).", "r²SCAN DFPT Raman tensors and χ⁽²⁾ with their ground state (4 atoms, 144 k-points, 700-point k-mesh for the density and further k-points of its own for the field's response): 15 min on 16 vCPUs (Intel Xeon).", "Together these used 4.4 vCPU-hours."]}}